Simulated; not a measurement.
{"formula": "BaAg2SnSe2S2", "space_group": "C2", "property": "second-order optical susceptibility", "method": {"name": "r²SCAN perturbation theory to third order, for the electrons at low frequency with the ions held, on the structure from r²SCAN+rVV10", "program": "The DFT code, with our own scripts for the figures over directions", "known_error": "In our tests on CdTe, ZnGeP₂, GaAs and ZnO, whose gaps in r²SCAN are under 1.5 eV, the largest entries were 1.2, 1.2, 1.35 and 3.2 times those measured with infrared light (ZnO's by Zu et al., arXiv:2304.14532), and a smaller entry was far rougher."}, "notes": ["The response has local fields but no excitons, and keeps r²SCAN's own gap, which is about 0.6 eV on its k-mesh, though a mesh can miss the band edges.", "d is half of χ⁽²⁾, in Voigt's notation with x along a, y along b and z normal to both. Symmetry, and Kleinman's at low frequency, gives the entries that aren't listed, and all change sign in the inverted crystal.", "A powder's d is Kurtz and Perry's root mean square over orientations, which ignores phase matching. The largest d is a size, without its sign.", "Where a cation has a lone pair, as Pb, Bi and Sn can, r²SCAN can greatly overstate the polar distortion, as it did in PbTiO₃ and Sn₂P₂S₆.", "The values leave out spin–orbit coupling.", "The remaining notes are on the crystal's structure and ground state.", "r²SCAN+rVV10 puts Cu's and Ag's filled d levels too high, so such a compound's gap is typically 0.6 to 1.1 eV too narrow, and can close."], "values": {"powder_d_pm_per_V": 11.7, "largest_d_with_pump_and_harmonic_polarised_alike_pm_per_V": 16.4, "light_polarised_for_that_d": "at θ = 31° from z and φ = 96° from x", "d_pm_per_V": {"d23": 15.9, "d22": -12.6, "d16": -8.47, "d14": -1.65}, "refractive_indices_for_light_polarised": {"at θ = 51° from z and φ = 0° from x": 2.431, "along b": 2.607, "along c": 2.695}, "miller_ratio_pm_per_V": 0.065}, "structure": {"cell": {"a": 10.749, "b": 7.295, "c": 7, "beta": 130.13}, "sites": [["Ag", "4c", 0.183, 0, 0.1677], ["Ba", "2a", 0, 0.4966, 0], ["Sn", "2b", 0, 0.0166, 0.5], ["Se", "4c", 0.1719, 0.8072, 0.465], ["S", "4c", 0.1713, 0.2009, 0.8723]], "relaxed_in": "r²SCAN+rVV10", "starting_structure": "a calculated one from the Open Quantum Materials Database"}, "ground_state": {"method": "r²SCAN+rVV10", "program": "dft", "energy_above_hull_meV_per_atom": 4, "magnetic_order": "none"}, "notes_on_the_results": {"notes": ["Miller's ratio is the powder's d over the cube of the mean linear susceptibility. The run bounds its own numerical error at 0.01 pm/V in an entry of d."]}, "run_times": {"this_property": ["r²SCAN DFPT Raman tensors and χ⁽²⁾ with their ground state (8 atoms, 4×4×4 k-mesh, 294-point k-mesh for the density and further k-points of its own for the field's response): 6.1 min on 16 vCPUs (AMD EPYC)."]}}